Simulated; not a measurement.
{"formula": "RbK3Mo2O8", "space_group": "P-3m1", "property": "effective masses", "method": {"name": "r²SCAN without spin–orbit coupling or phonons, as the bare bands' conductivity masses, averaged over each edge's carriers at 300 K", "program": "The DFT code and BoltzTraP2 26.3.1"}, "notes": ["A carrier's mass is the harmonic mean over directions.", "The distance to the next band is the least at one k-point, among the states within 0.1 eV of the edge.", "The remaining notes are on the crystal's structure and ground state.", "In a wide-gap oxide of Ti, V, Nb, Ta, Mo or W, the gap in r²SCAN is typically 0 to 15% below the measured edge of absorption, by our tests."], "caution": "Some of these results are doubtful; see the notes after them.", "values": {"electron_mass_mₑ": 4.1, "electron_masses_by_direction_mₑ": {"in the ab plane": 3.4, "along c": 7.0}, "electron_density_of_states_mass_mₑ": 7.4, "effective_density_of_conduction_states_at_300_K_per_cm3": 5.1e+20, "conduction_bottom_at": "M", "distance_to_the_next_conduction_band_eV": 0.01, "hole_mass_mₑ": 9.4, "hole_masses_by_direction_mₑ": {"in the ab plane": 6.7, "along c": 46}, "hole_density_of_states_mass_mₑ": 24, "effective_density_of_valence_states_at_300_K_per_cm3": 2.9e+21, "valence_top_at": "M", "distance_to_the_next_valence_band_eV": 0.0}, "structure": {"cell": {"a": 6.233, "c": 8.288}, "sites": [["Rb", "1a", 0, 0, 0], ["K", "1b", 0, 0, 0.5], ["K", "2d", "1/3", "2/3", 0.1809], ["Mo", "2d", "1/3", "2/3", 0.6917], ["O", "2d", "1/3", "2/3", 0.4799], ["O", "6i", 0.1799, 0.8201, 0.7676]], "relaxed_in": "r²SCAN", "starting_structure": "a calculated one from the Alexandria database"}, "ground_state": {"method": "r²SCAN", "program": "dft", "energy_above_hull_meV_per_atom": 53, "magnetic_order": "none"}, "notes_on_the_results": {"notes": ["HSE06 puts the conduction bottom at Γ, so the electrons' masses may differ from these.", "HSE06 puts the valence top at Γ, so the holes' masses may differ from these."], "on_the_method": {"known_error": "We have no test on bands as narrow as its electrons' and holes', whose masses depend strongly on the functional, and whose real carriers often hop as small polarons."}}, "run_times": {"this_property": ["r²SCAN single point with band energies, 3 runs (14 atoms, 36 k-points): from 7 s (bands at 1 k-point) to 19 s (bands at 31 k-points) on 4 vCPUs (Intel Xeon), summing to 35 s.", "r²SCAN single point with band energies, 3 runs (14 atoms, 36 k-points): from 10 s to 21 s (both of those: bands at 320 k-points) on 16 vCPUs, summing to 43 s.", "BoltzTraP2, band interpolation and Boltzmann transport (14 atoms, 13 bands, 201 irreducible k-points): 5 s on 4 vCPUs (AMD EPYC).", "Together these used 14 vCPU-minutes."]}}